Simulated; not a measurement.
{"formula": "Pr2MoB2O9", "space_group": "P-1", "property": "point defect", "of": {"defect": "Mg on Pr's site", "site": ["Pr", "2i", 0.1304, 0.4204, 0.3145]}, "method": {"name": "r²SCAN supercell at one k-point, searched from several starting structures in PBEsol, corrected for its size, and set against HSE06's band edges", "program": "VASP 6.6.1, with our DFT code for the band edges and the permittivity, and pydefect 0.10.1 for the correction", "known_error": "Twenty-four acceptors' levels were 0.26 eV from measured ones on average, and mostly too deep; formation energies were 0.5 eV off for Schottky and Frenkel pairs, nearly all in halides, and a like calculation of neutral oxygen vacancies was 0.8 eV off."}, "notes": ["Charges from +1 to −1 were calculated, in a supercell of 84 atoms whose images lie 10.0 Å apart. There, at one mean-value k-point, away from Γ, VASP relaxed nine defect structures with PBEsol, and then, with r²SCAN, the best at each charge that the defect held. A relaxation stops, often at its first step in the second functional, once it is predicted to gain under 4 meV more in the first or 8 meV in the second, and that gain is counted. One that runs out of steps may have up to 50 meV left. The size correction (after Kumagai and Oba) uses a static permittivity of 9.6 to 11.4 by axis. Of two sites it is on the one that is lowest at a charge of −1, by 0.05 eV in PBEsol. Its other charges were started only there, and on another site its levels may differ.", "Aligned by the mean electrostatic potential, HSE06's valence-band top lies 0.80 eV below r²SCAN's, and its conduction-band bottom 0.35 eV above r²SCAN's, whose gap is 3.58 eV with the supercell's settings. The 4f electrons of Pr are held in the core, so any band edge, level or trapping that they would bring is left out. Unless it is said below, a deep level stays put while those edges move, so its depth changes by that edge's shift.", "The competing phases have Pr only as trivalent, so a real phase with another valence could raise the defect's least cost.", "A real Pr ion may take a hole itself, and turn tetravalent, so a state or level that has holes on other atoms may not be real.", "Only the nearest neighbours are listed, so longer bonds may be left out. In such a compound of Mo, HSE06's gap may be too wide as well as too narrow, and the levels' depths err with it. The edges' error also passes into the formation energies of charged states, and of those with a shallow or localised carrier.", "The remaining notes are on the crystal's structure and ground state.", "Pr is calculated as trivalent, with its 4f electrons held in the core, so their moment and levels are left out. Its PAW file is pslibrary's, regenerated with an added f projector that was set by agreement with VASP.", "Pr's filled 4f level can really lie above the anions' bands, and narrow the gap greatly.", "The gap in r²SCAN is usually too narrow, unless a real 4f level lies inside it."], "caution": "Some of these results are doubtful; see the notes after them.", "structure": {"cell": {"a": 5.311, "b": 7.036, "c": 10.633, "alpha": 74.89, "beta": 76.24, "gamma": 73.38}, "sites": [["Pr", "2i", 0.1304, 0.4204, 0.3145], ["Pr", "2i", 0.3449, 0.2948, 0.9519], ["Mo", "2i", 0.4666, 0.7905, 0.4193], ["B", "2i", 0.0425, 0.9114, 0.1369], ["B", "2i", 0.2386, 0.7483, 0.8443], ["O", "2i", 0.0248, 0.7182, 0.1448], ["O", "2i", 0.0471, 0.6444, 0.8599], ["O", "2i", 0.1904, 0.9569, 0.8151], ["O", "2i", 0.1925, 0.3165, 0.5567], ["O", "2i", 0.2663, 0.9754, 0.0765], ["O", "2i", 0.2677, 0.7093, 0.5697], ["O", "2i", 0.3595, 0.0552, 0.378], ["O", "2i", 0.4211, 0.6729, 0.2993], ["O", "2i", 0.4897, 0.6366, 0.8656]], "relaxed_in": "r²SCAN", "starting_structure": "a measured one from the Crystallography Open Database"}, "values": {"host_band_gap_eV": 4.73, "stable_charges": [0, -1], "transition_levels": [{"charges": "0/-1", "above_valence_band_eV": 0.95, "below_conduction_band_eV": 3.78}], "formation_energy_with_fermi_level_at_valence_band_top_eV": {"0": 3.27, "-1": 4.22}, "formation_energy_with_fermi_level_in_mid_gap_eV": 1.86, "growth_for_these_energies": {"favours_the_defect": "most", "chemical_potentials_from_elements_at_0_K_eV": {"Mg": -5.32, "Pr": -8.13}, "in_equilibrium_with": ["O₂ gas at 1000 K and 1 bar", "solid PrBO₃ from the Materials Project", "solid Pr₂Mo₃O₁₂ from the Materials Project", "solid PrMgB₅O₁₀ from the Materials Project"]}, "unpaired_electrons_outside_4f_shells": {"0": 1, "-1": 0}, "capture_of_a_carrier": {"charge_before": 0, "captures": "electron", "zero_phonon_line_eV": 3.78, "relaxation_energy_eV": 1.25, "mean_phonon_energy_meV": 81, "huang_rhys_factor": 15.5, "classical_barrier_to_nonradiative_capture_eV": 1.27, "emission_peak_if_radiative_eV": 2.53, "emission_width_at_300_K_eV": 0.78}}, "ground_state": {"method": "r²SCAN", "program": "our DFT code", "energy_above_hull_meV_per_atom": 0, "magnetic_order_without_4f_moments": "none"}, "notes_on_the_results": {"notes": ["At a charge of −1, it has 5 O at 2.00 to 2.23 Å, where Pr had 8 O at 2.41 to 2.62 Å (of which 3 O are now 3.19 to 3.33 Å away), and lies 0.6 Å off the site. At a charge of 0, with one unpaired electron and 83% of the atoms' spin on two O, it has 4 O at 2.00 to 2.12 Å, where Pr had 8 O at 2.41 to 2.62 Å (of which 4 O are now 2.65 to 3.59 Å away), and lies 0.8 Å off the site.", "At a charge of 0 the defect can capture an electron from the conduction-band bottom, which frees 3.78 eV. The atoms then move, by 3.7 amu^½ Å in mass-weighted distance, and give 1.25 eV to phonons, so the emission peaks at 2.53 eV. Of that relaxation, 0.32 eV is the correction for the cell's size, mostly for the ions' polarisation beyond it. The motion and its forces are only those within the cell. By the forces that set off that motion, the phonons' mean energy is 81 meV, and so the Huang–Rhys factor is 15. That makes the band 0.75 eV wide at half its height in the cold, and 0.78 eV at 300 K. The two states' parabolas cross 1.3 eV up, which is the classical barrier to capture without light. Any error in HSE06's gap passes into these energies. Stiff modes rule the phonons' mean energy, so the Huang–Rhys factor is a lower bound. The electron is taken from its band's edge, though by this method it first traps itself in this crystal, by 1.02 eV, which would lower the zero-phonon line by as much. In our tests in GaN, this method's emission peaks were 0.15 to 0.9 eV too low.", "O₂ is taken as no richer than at 1000 K and 1 bar, and all else is at 0 K. With the Fermi level less than 0.51 eV below the conduction-band bottom its energy is below zero, so it would form until it had pushed the Fermi level back."]}, "run_times": {"this_property": ["Our DFT code, r²SCAN single point (28 atoms, 24 k-points): 22 s on 4 vCPUs (AMD EPYC).", "Our DFT code, HSE06 single point with band energies (28 atoms, 18 k-points, bands at 5 k-points): 2.9 min on 16 vCPUs (AMD EPYC).", "Our DFT code, r²SCAN single point with band energies (28 atoms, 64 k-points, bands at 4 k-points): 13 s on 16 vCPUs (AMD EPYC).", "Our DFT code, r²SCAN DFPT Γ-point phonons, permittivity and Born charges with their ground state (28 atoms, 24 k-points): 31 min on 16 vCPUs (AMD EPYC).", "pydefect, finite-size charge corrections, 10 runs: 2 to 3 s each on 4 vCPUs (AMD EPYC), summing to 25 s.", "Its runs, timed or not, include those on the perfect crystal, and any on an element, but not those behind its hull of competing phases."]}}